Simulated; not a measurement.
{"formula": "CeW2Si2C", "space_group": "P4/mmm", "property": "magnetic ground state among collinear orders", "method": {"name": "r²SCAN", "program": "dft", "known_error": "On compounds of Ce, Yb and the actinides in our tests, it told rightly whether a magnet has a net moment or is an antiferromagnet in 29 of 41, and gave moments to 30 of 43 that have no magnetic order. Its competing phases and elements may have used any of our builds. Put on one zero, their energies agreed within 0.13 meV per atom in nine of ten, but about one magnetic run in fifty ended in another state."}, "notes": ["The moments are spins alone, and a site's is that within a sphere whose radius is about 0.4 of its atom's shortest bond.", "The values with spin–orbit coupling rest on a further run, with no atom moved and the spins started along c. All the others leave it out. A small change in Ce's spin doesn't show that the coupling matters little.", "r²SCAN leaves the 4f electron of trivalent Ce at the Fermi level, which can make an insulator a metal. A partly filled 4f shell has several states in r²SCAN, and a calculation can end in one that is up to 0.1 eV per atom above the lowest.", "r²SCAN can give a metal moments that are too large, or that the real one lacks, and can choose the wrong order.", "The moment on Ce is the spin alone, without the orbital moment, which opposes the spin and is usually larger."], "caution": "Some of these results are doubtful; see the notes after them.", "values": {"magnetic_order": "antiferromagnetic", "kind_of_order_is_decided_in_this_method": true, "net_moment_μB_per_formula_unit": 0.0, "site_moments_μB": {"Ce": [0.73, -0.73]}, "with_spin_orbit": {"sizes_of_spin_moments_μB": {"Ce": 0.7}}, "without_it_on_the_same_k_points": {"sizes_of_spin_moments_μB": {"Ce": 0.74}}, "list_of_orders": [{"order": "the ground state's order (spins opposed in all of the Ce–Ce pairs at 4.21 Å and none at 5.38 Å)", "energy_meV_per_magnetic_atom": -29}, {"order": "spins opposed in half of the Ce–Ce pairs at 4.21 Å and none at 5.38 Å", "energy_meV_per_magnetic_atom": -1.9}, {"order": "parallel spins", "energy_meV_per_magnetic_atom": 0}, {"order": "spins opposed in all of the Ce–Ce pairs at 4.21 Å and all at 5.38 Å", "energy_meV_per_magnetic_atom": 2.8}]}, "structure": {"cell": {"a": 4.211, "c": 5.383}, "sites": [["Ce", "1a", 0, 0, 0], ["W", "2e", 0, 0.5, 0.5], ["Si", "2h", 0.5, 0.5, 0.22], ["C", "1b", 0, 0, 0.5]], "relaxed_in": "r²SCAN", "starting_structure": "a calculated one, made by putting other elements into a structure from the Materials Project or the Crystallography Open Database and relaxing it with the learned potential PET-OMat"}, "ground_state": {"method": "r²SCAN", "program": "dft", "energy_above_hull_meV_per_atom": 0}, "notes_on_the_results": {"notes": ["By their coarse meshes of k-points, the list's energies can be several meV off.", "Spins are opposed in all of the Ce–Ce pairs at 4.21 Å and in none at 5.38 Å. The spins form alternating (110) layers, 3.0 Å apart.", "This is the lowest state found from seven collinear starts. The list's distances and energies, per Ce, are from rougher runs with fewer k-points, on the structure relaxed from parallel spins. With the full k-points, and relaxed only where that promised a gain, this state lies 31 meV per Ce below parallel spins. Relaxing this order promised next to no gain, so its structure is the one to which the parallel start relaxed. The list leaves out further states, from +5.7 up."]}}